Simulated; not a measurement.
{"material": "amorphous Ga₀.₉Sr₀.₁O₁.₄₅ on 4H-SiC", "family": "amorphous insulators on GaN and silicon carbide", "design": {"channel": "4H-SiC", "host": "Ga", "guest": "Sr", "share": 0.1, "nitrogen": 0}, "what": "one cell of amorphous Ga₀.₉Sr₀.₁O₁.₄₅", "formula": "Ga44Sr5O71", "method": "Quenched from the melt with the learned potential PET-MAD, which also gave the vibrations, and relaxed with its cell in r²SCAN (our DFT code). The gap with vibrations is from one snapshot, so its difference from the gap at rest is noisy. A gap is at Γ. It passes over one filled level for every 20 anions, and up to as many empty ones that are spread over fewer than ten atoms. The optical permittivity is from r²SCAN in VASP.", "check_against_measurements": {"summary": "Barriers for holes were compared with 18 photoemission values from three groups, mostly of simple oxides on GaN. A change of insulator within one group's values was 0.63 eV off, against 1.03 eV for predicting no change, but among the metal oxides alone it was hardly better than predicting no change. Barriers for electrons failed the same check (1.6 eV off, no better than no change), and oxynitrides, the interface's own dipole and the other properties are unchecked.", "properties": {"barrier for holes": {"bar": "missed, with an error in a change of 0.63 eV, where 0.5 was allowed and predicting no change gives 1.03", "least_change_taken_as_resolved": "0.65 eV"}}, "failed": {"barrier for electrons": "an error in a change of 1.63 eV, against a bar of 0.50 and 1.60 for predicting no change"}}, "known_limit": "Against 12 measured cases on GaN and SiC, ten of this method's conduction edges were within about 0.8 eV, as often high as low. MgO's was about 3 eV too low, and that of an oxide of Al and Ti 1.5 eV too high. So a change in the barrier for electrons between insulators was no better than predicting none.", "caveats": ["By our own rule, a cell is partly crystallised if its cations' strongest Bragg peak is over half a perfect crystal's. Glassy ones have 0.15 to 0.4 of it, and some lie between.", "The hybrid's gaps of these glasses can miss those of real films by about 2 eV either way. Silica's is 9.9 eV against a measured 8.9 (Afanas'ev and Stesmans, 2000), and MgO's barriers on GaN are 2.3 eV for holes and 0.1 for electrons, against a measured 1.2 and 2.8 (Supardan and colleagues, 2019)."], "quench_ps": 14.4, "partly_crystallised": false, "density_g_cm3": 4.753, "optical_permittivity_zz": 3.254, "gap_ev": {"r2scan": 2.68, "hse06": 3.822, "dielectric_dependent_pbe0": 5.129, "dielectric_dependent_pbe0_with_vibrations": 4.891}, "cations": {"Ga": {"anions_around": 4.205, "median_bond_angstrom": 1.864}, "Sr": {"anions_around": 6.2, "median_bond_angstrom": 2.599}}, "largest_force_left_ev_angstrom": 0.038, "structure_from_learned_potential": {"lattice_angstrom": [[11.775, 0.0, 0.0], [0.0, 11.775, 0.0], [0.0, 0.0, 11.775]], "sites_fractional": [["Ga", 0.7615, 0.5465, 0.764], ["O", 0.9715, 0.1485, 0.9567], ["Ga", 0.8303, 0.4646, 0.5203], ["O", 0.5049, 0.2835, 0.2934], ["O", 0.7988, 0.3536, 0.9962], ["O", 0.1289, 0.4798, 0.0535], ["O", 0.4056, 0.7651, 0.4895], ["Ga", 0.8783, 0.0185, 0.2025], ["O", 0.1957, 0.2667, 0.9144], ["Ga", 0.6565, 0.7453, 0.6261], ["O", 0.7951, 0.679, 0.6846], ["Sr", 0.457, 0.5749, 0.8254], ["O", 0.6171, 0.2381, 0.6011], ["O", 0.294, 0.3966, 0.2426], ["Ga", 0.1053, 0.1879, 0.0159], ["O", 0.8877, 0.4747, 0.8148], ["O", 0.8023, 0.9946, 0.0737], ["O", 0.8085, 0.7528, 0.0803], ["O", 0.5944, 0.9273, 0.9473], ["O", 0.3712, 0.6746, 0.2387], ["O", 0.7213, 0.4607, 0.631], ["O", 0.6582, 0.5396, 0.8837], ["O", 0.3406, 0.9073, 0.8576], ["O", 0.9223, 0.509, 0.2101], ["O", 0.5947, 0.3298, 0.8031], ["Ga", 0.06, 0.4279, 0.4786], ["Ga", 0.6095, 0.3331, 0.1899], ["O", 0.7007, 0.1476, 0.9211], ["Ga", 0.2075, 0.0047, 0.3957], ["Ga", 0.1032, 0.8511, 0.2641], ["Ga", 0.3457, 0.2443, 0.2908], ["Sr", 0.9259, 0.5343, 0.0063], ["Ga", 0.3314, 0.1447, 0.5596], ["O", 0.4143, 0.1414, 0.9125], ["Sr", 0.3449, 0.8791, 0.6519], ["O", 0.0889, 0.2691, 0.1464], ["Ga", 0.8087, 0.2348, 0.3736], ["Ga", 0.4038, 0.8041, 0.3432], ["O", 0.1745, 0.062, 0.7872], ["O", 0.2003, 0.1391, 0.3137], ["O", 0.8523, 0.1764, 0.5077], ["Ga", 0.3194, 0.7638, 0.1131], ["Ga", 0.4033, 0.0555, 0.1535], ["O", 0.5639, 0.0733, 0.1475], ["Ga", 0.6679, 0.1915, 0.7662], ["O", 0.4416, 0.4427, 0.6421], ["O", 0.7514, 0.6612, 0.3001], ["O", 0.5499, 0.8323, 0.2932], ["Ga", 0.8689, 0.8306, 0.9531], ["O", 0.0196, 0.8465, 0.6838], ["Ga", 0.0288, 0.9757, 0.7763], ["O", 0.9556, 0.5495, 0.4522], ["O", 0.8155, 0.2457, 0.7645], ["O", 0.0674, 0.9355, 0.3911], ["Ga", 0.6632, 0.0455, 0.032], ["Ga", 0.0113, 0.4417, 0.7338], ["Ga", 0.8456, 0.224, 0.9218], ["Ga", 0.4253, 0.6222, 0.5535], ["Ga", 0.661, 0.8929, 0.3831], ["Ga", 0.0034, 0.5947, 0.3104], ["O", 0.8064, 0.8954, 0.8288], ["O", 0.781, 0.3976, 0.388], ["Ga", 0.1404, 0.4138, 0.1966], ["Ga", 0.1046, 0.9275, 0.0397], ["Ga", 0.6594, 0.3879, 0.9373], ["O", 0.4125, 0.0807, 0.3105], ["O", 0.5674, 0.8174, 0.7361], ["O", 0.186, 0.459, 0.5645], ["O", 0.1682, 0.7993, 0.1132], ["O", 0.2328, 0.0272, 0.5434], ["O", 0.2667, 0.8788, 0.3105], ["O", 0.388, 0.9114, 0.097], ["O", 0.6607, 0.0475, 0.7027], ["O", 0.0128, 0.9096, 0.9206], ["O", 0.9632, 0.0697, 0.6761], ["O", 0.318, 0.6526, 0.6758], ["O", 0.9191, 0.1458, 0.2864], ["O", 0.5652, 0.6217, 0.6163], ["Sr", 0.6006, 0.6805, 0.1427], ["Ga", 0.6608, 0.9228, 0.7996], ["O", 0.7113, 0.8456, 0.5206], ["Ga", 0.0639, 0.2018, 0.2866], ["Ga", 0.5676, 0.1336, 0.2995], ["Ga", 0.4127, 0.2734, 0.996], ["O", 0.3411, 0.2633, 0.4538], ["O", 0.9285, 0.6984, 0.8882], ["Ga", 0.3096, 0.5401, 0.3079], ["Ga", 0.3281, 0.3843, 0.5514], ["O", 0.2867, 0.2554, 0.6631], ["O", 0.4263, 0.7168, 0.0019], ["O", 0.7061, 0.2178, 0.2566], ["O", 0.033, 0.5994, 0.6718], ["O", 0.6553, 0.4804, 0.1842], ["O", 0.0397, 0.2851, 0.735], ["O", 0.1951, 0.0531, 0.0246], ["O", 0.3728, 0.5186, 0.4463], ["O", 0.3697, 0.4187, 0.9466], ["Ga", 0.1863, 0.5772, 0.6777], ["Ga", 0.9166, 0.2153, 0.6493], ["O", 0.559, 0.3229, 0.0416], ["O", 0.1595, 0.4824, 0.8038], ["Ga", 0.7792, 0.5087, 0.2714], ["O", 0.0193, 0.954, 0.1685], ["Ga", 0.5832, 0.3811, 0.6493], ["O", 0.1517, 0.5546, 0.2916], ["Ga", 0.5925, 0.0878, 0.5656], ["Ga", 0.1737, 0.2189, 0.7616], ["Ga", 0.2923, 0.051, 0.8945], ["Ga", 0.947, 0.7208, 0.7367], ["O", 0.0684, 0.3476, 0.3479], ["O", 0.9884, 0.7428, 0.2752], ["O", 0.3502, 0.2026, 0.1275], ["O", 0.6366, 0.05, 0.4179], ["O", 0.9479, 0.3808, 0.5834], ["Ga", 0.4522, 0.8681, 0.9541], ["Sr", 0.9111, 0.9501, 0.5227], ["O", 0.4482, 0.0496, 0.591], ["Ga", 0.8393, 0.7704, 0.2314], ["Ga", 0.2159, 0.4243, 0.9386], ["O", 0.8032, 0.9096, 0.3017]]}, "structure_after_r2scan": {"lattice_angstrom": [[11.765, -0.096, 0.274], [-0.096, 11.691, 0.161], [0.274, 0.161, 11.799]], "sites_fractional": [["Ga", 0.7642, 0.5457, 0.7596], ["O", 0.9726, 0.1484, 0.9535], ["Ga", 0.8316, 0.4598, 0.5182], ["O", 0.5013, 0.2805, 0.2908], ["O", 0.797, 0.3454, 0.9944], ["O", 0.1356, 0.4825, 0.0522], ["O", 0.3955, 0.7723, 0.4921], ["Ga", 0.8754, 0.0236, 0.2033], ["O", 0.1954, 0.2667, 0.9107], ["Ga", 0.662, 0.7463, 0.6329], ["O", 0.8035, 0.681, 0.679], ["Sr", 0.4656, 0.5922, 0.8247], ["O", 0.6127, 0.2324, 0.6074], ["O", 0.2962, 0.4025, 0.2419], ["Ga", 0.1027, 0.1865, 0.0166], ["O", 0.884, 0.4686, 0.8102], ["O", 0.7999, 0.0053, 0.0794], ["O", 0.813, 0.7566, 0.0843], ["O", 0.6, 0.9204, 0.9574], ["O", 0.3738, 0.681, 0.2408], ["O", 0.7195, 0.4627, 0.6297], ["O", 0.6593, 0.5388, 0.8808], ["O", 0.3466, 0.9099, 0.8534], ["O", 0.9218, 0.5169, 0.2075], ["O", 0.5952, 0.327, 0.8054], ["Ga", 0.0638, 0.4306, 0.4744], ["Ga", 0.6126, 0.3313, 0.1873], ["O", 0.6962, 0.1435, 0.9214], ["Ga", 0.2181, 0.0123, 0.3873], ["Ga", 0.1004, 0.8591, 0.266], ["Ga", 0.3419, 0.2496, 0.2886], ["Sr", 0.9318, 0.5195, 0.0017], ["Ga", 0.3304, 0.1442, 0.5603], ["O", 0.4189, 0.1435, 0.9116], ["Sr", 0.3032, 0.8778, 0.6526], ["O", 0.0875, 0.2707, 0.1439], ["Ga", 0.8028, 0.232, 0.376], ["Ga", 0.4021, 0.8093, 0.3443], ["O", 0.1792, 0.0595, 0.785], ["O", 0.2002, 0.1508, 0.311], ["O", 0.8475, 0.1713, 0.5091], ["Ga", 0.3179, 0.7682, 0.1175], ["Ga", 0.3999, 0.0574, 0.1544], ["O", 0.5593, 0.0753, 0.1524], ["Ga", 0.6645, 0.1865, 0.768], ["O", 0.4441, 0.4434, 0.6367], ["O", 0.7458, 0.661, 0.3037], ["O", 0.5524, 0.835, 0.2969], ["Ga", 0.8761, 0.8214, 0.9498], ["O", 0.0373, 0.844, 0.6841], ["Ga", 0.0303, 0.974, 0.7752], ["O", 0.9567, 0.5489, 0.4503], ["O", 0.815, 0.2375, 0.7619], ["O", 0.0704, 0.9509, 0.386], ["Ga", 0.6607, 0.0427, 0.0383], ["Ga", 0.0092, 0.4354, 0.7286], ["Ga", 0.8433, 0.2161, 0.9188], ["Ga", 0.4267, 0.6276, 0.5512], ["Ga", 0.6582, 0.8946, 0.3882], ["Ga", 0.004, 0.5975, 0.3056], ["O", 0.8202, 0.9005, 0.8306], ["O", 0.7807, 0.3951, 0.3893], ["Ga", 0.1449, 0.4159, 0.1951], ["Ga", 0.1036, 0.9264, 0.0391], ["Ga", 0.662, 0.3862, 0.9339], ["O", 0.4016, 0.0731, 0.3136], ["O", 0.5864, 0.7962, 0.7642], ["O", 0.1867, 0.4554, 0.5619], ["O", 0.1662, 0.8015, 0.1176], ["O", 0.2267, 0.0323, 0.5365], ["O", 0.265, 0.8781, 0.3089], ["O", 0.3859, 0.9161, 0.0928], ["O", 0.6546, 0.0394, 0.7097], ["O", 0.0201, 0.9011, 0.9198], ["O", 0.97, 0.0665, 0.671], ["O", 0.3182, 0.6505, 0.6777], ["O", 0.9158, 0.1472, 0.2887], ["O", 0.5645, 0.63, 0.6112], ["Sr", 0.6004, 0.6844, 0.1447], ["Ga", 0.6717, 0.9164, 0.8099], ["O", 0.7079, 0.8549, 0.527], ["Ga", 0.0609, 0.2031, 0.2869], ["Ga", 0.5595, 0.1307, 0.3038], ["Ga", 0.416, 0.2758, 0.9927], ["O", 0.3415, 0.2645, 0.4521], ["O", 0.927, 0.6891, 0.8828], ["Ga", 0.3096, 0.5441, 0.3095], ["Ga", 0.3324, 0.3848, 0.5488], ["O", 0.2907, 0.2562, 0.6634], ["O", 0.4237, 0.7186, 0.0036], ["O", 0.7033, 0.2167, 0.2606], ["O", 0.0364, 0.5954, 0.6646], ["O", 0.6598, 0.4803, 0.1825], ["O", 0.0394, 0.2805, 0.7318], ["O", 0.1947, 0.054, 0.0216], ["O", 0.3755, 0.5248, 0.4443], ["O", 0.3725, 0.4206, 0.9399], ["Ga", 0.1886, 0.5706, 0.6761], ["Ga", 0.9181, 0.211, 0.6448], ["O", 0.5579, 0.326, 0.0431], ["O", 0.1518, 0.4794, 0.805], ["Ga", 0.7767, 0.5101, 0.2726], ["O", 0.0154, 0.9575, 0.1668], ["Ga", 0.581, 0.3775, 0.6526], ["O", 0.153, 0.5582, 0.2906], ["Ga", 0.5853, 0.0801, 0.5756], ["Ga", 0.1725, 0.2187, 0.7617], ["Ga", 0.2969, 0.0531, 0.8907], ["Ga", 0.9545, 0.7162, 0.7314], ["O", 0.0673, 0.3501, 0.3447], ["O", 0.9846, 0.749, 0.2859], ["O", 0.3494, 0.205, 0.1273], ["O", 0.6256, 0.0498, 0.4231], ["O", 0.9476, 0.3748, 0.5797], ["Ga", 0.4536, 0.8693, 0.9498], ["Sr", 0.9124, 0.9515, 0.5202], ["O", 0.4382, 0.0433, 0.6011], ["Ga", 0.8389, 0.7724, 0.235], ["Ga", 0.2191, 0.424, 0.9337], ["O", 0.8019, 0.9105, 0.3055]]}, "run_times": ["r²SCAN and HSE06 on the channel's crystal in our DFT code (8 atoms): 8 s on 16 vCPUs (Intel Xeon).", "melt, quench and vibrations of the glass with PET-MAD, 6 runs (120 atoms): 3,302 to 3,759 s each on 4 vCPUs (AMD EPYC).", "r²SCAN relaxation of the glass in our DFT code, 6 runs (120 atoms): 122 to 417 s each on 16 vCPUs (AMD EPYC, Intel Xeon).", "levels of the glass in our DFT code, once with HSE06 and twice with dielectric-dependent PBE0, 6 runs (120 atoms): 398 to 7,417 s each on 16 vCPUs (AMD EPYC, Intel Xeon).", "melt and quench of the insulator on the channel with PET-MAD, 10 runs (295 atoms): 1,034 to 2,156 s each on 16 vCPUs (AMD EPYC, Intel Xeon).", "r²SCAN relaxation of the stack in our DFT code, 10 runs (391 atoms): 227 to 566 s each on 16 vCPUs (AMD EPYC, Intel Xeon)."]}